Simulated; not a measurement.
{"formula": "BaNd2O4", "space_group": "Pnma", "property": "dielectric response", "method": {"name": "r²SCAN perturbation theory, at 0 K", "program": "our DFT code", "known_error": "In our tests against measurements, in r²SCAN, electronic permittivities of main-group and closed-shell compounds were typically 4% too high (65 crystals), and static ones from 20 to 40 were 16% off (20, mostly measured at room temperature); in oxides with 4f in the core, three electronic ones were within 7% and four static ones under 30 were 1 to 22% off."}, "notes": ["The indices and the reflectance, at normal incidence, hold well below the gap and above the vibrations, and the polarisability is by Clausius and Mossotti's relation. A single permittivity is a mean over directions, and the single index and the reflectance follow from the mean electronic permittivity. The principal indices are listed lowest first, and the birefringence is their spread.", "Tensors have x along a and y in the plane of a and b, and a Born tensor is that of the atom at its site's listed position, with a row for each direction of the field. An element's sites are numbered in the structure's order.", "The listed frequencies are harmonic, at Γ and transverse, with each degenerate set given once. Stability away from Γ wasn't calculated.", "The remaining notes are on the crystal's structure and ground state.", "Nd is calculated as trivalent, with its 4f electrons held in the core, so their moment and levels are left out. Its PAW file is pslibrary's, regenerated with an added f projector that was set by agreement with VASP.", "The gap in r²SCAN is usually too narrow, but the 4f levels that are left out, above all Pr's and Tb's, can really lie inside a wide gap, and make the real one narrower still."], "caution": "The crystal's structure or ground state is in some doubt; see the notes after the results.", "values": {"static_permittivity": 23.1, "electronic_permittivity": 4.21, "ionic_permittivity": 18.9, "refractive_index": 2.05, "principal_refractive_indices": [2.03, 2.049, 2.075], "birefringence": 0.045, "reflectance_below_the_gap": 0.119, "electronic_polarisability_Å3_per_formula_unit": 14.9, "static_permittivity_tensor": [[25.3, 0, 0], [0, 23.4, 0], [0, 0, 20.5]], "electronic_permittivity_tensor": [[4.12, 0, 0], [0, 4.3, 0], [0, 0, 4.2]], "born_charges_e": [{"site": "Ba", "mean": 2.67, "tensor": [[2.82, 0, 0.09], [0, 2.6, 0], [0.03, 0, 2.58]]}, {"site": "Nd1", "mean": 3.97, "tensor": [[3.76, 0, -0.24], [0, 4.41, 0], [-0.12, 0, 3.75]]}, {"site": "Nd2", "mean": 4.01, "tensor": [[3.64, 0, -0.19], [0, 4.16, 0], [-0.13, 0, 4.22]]}, {"site": "O1", "mean": -2.65, "tensor": [[-2.54, 0, -0.06], [0, -2.83, 0], [0.09, 0, -2.6]]}, {"site": "O2", "mean": -2.68, "tensor": [[-3.05, 0, -0.08], [0, -2.83, 0], [-0.08, 0, -2.16]]}, {"site": "O3", "mean": -2.64, "tensor": [[-2.5, 0, 0.08], [0, -2.78, 0], [0.05, 0, -2.63]]}, {"site": "O4", "mean": -2.68, "tensor": [[-2.14, 0, 0.41], [0, -2.75, 0], [0.56, 0, -3.16]]}], "infrared_active_frequencies_cm-1": [60, 60, 65, 77, 85, 94, 113, 117, 127, 133, 160, 160, 174, 195, 218, 230, 240, 245, 245, 248, 304, 316, 327, 361, 386, 395, 428, 428, 501, 506, 545, 552], "permittivity_that_each_adds": [0.28, 1.46, 0.04, 0.0, 0.03, 0.0, 1.15, 1.21, 0.86, 0.33, 0.0, 0.1, 0.0, 0.22, 5.83, 0.88, 2.94, 0.04, 2.13, 0.51, 0.0, 0.03, 0.0, 0.38, 0.16, 0.24, 0.01, 0.02, 0.0, 0.0, 0.0, 0.02], "other_optical_frequencies_cm-1": [47, 51, 59, 59, 66, 71, 75, 81, 82, 82, 93, 97, 99, 100, 120, 140, 151, 153, 158, 175, 175, 187, 208, 229, 238, 251, 253, 262, 269, 270, 274, 289, 310, 313, 331, 336, 338, 339, 367, 384, 385, 386, 386, 391, 438, 438, 513, 557, 561], "highest_polar_longitudinal_frequency_cm-1": 569}, "structure": {"cell": {"a": 10.631, "b": 3.617, "c": 12.523}, "sites": [["Ba", "4c", 0.2495, 0.25, 0.1473], ["Nd", "4c", 0.075, 0.25, 0.8874], ["Nd", "4c", 0.0811, 0.25, 0.389], ["O", "4c", 0.0705, 0.25, 0.5771], ["O", "4c", 0.2873, 0.25, 0.8284], ["O", "4c", 0.376, 0.25, 0.5179], ["O", "4c", 0.4869, 0.25, 0.2828]], "relaxed_in": "r²SCAN", "starting_structure": "a calculated one from the Materials Project"}, "ground_state": {"method": "r²SCAN", "program": "our DFT code", "energy_above_hull_meV_per_atom": 0, "magnetic_order_without_4f_moments": "none"}, "notes_on_the_results": {"notes": ["Of the 18.9 that the ions add to the mean permittivity, 5.83 comes from the vibration at 218 cm⁻¹ (kinetic energy 87% O and 12% Nd), 2.94 from that at 240 cm⁻¹ (77% O and 21% Nd) and 2.13 from that at 245 cm⁻¹ (83% O and 17% Nd). The lowest vibration that adds 0.1 or more is at 60 cm⁻¹ (55% Ba and 43% Nd), and adds 0.28. The polar vibrations' mean frequency, weighted by what each adds and taken over inverse squares, is 138 cm⁻¹.", "The lowest optical vibration's kinetic energy is 53% Ba and 42% Nd, and the highest one's 96% O.", "The structure's symmetry forbids piezoelectricity.", "The remaining notes are on the crystal's structure and ground state.", "Learned potentials relaxed some other structures of this formula and put them higher, and DFT didn't calculate them, so one may still be lower."]}, "run_times": {"this_property": ["Our DFT code, r²SCAN DFPT Γ-point phonons, permittivity and Born charges with their ground state (28 atoms, 24 k-points, 24-point k-mesh for the field's response in a reduced basis): 12 min on 16 vCPUs (AMD EPYC)."]}}